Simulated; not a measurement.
{"material": "amorphous SiO₂/largely crystalline HfO₂ with an oxide layer of Ce, at 10.9×10¹⁴ cations/cm²", "family": "thinner and thicker dipole layers between amorphous silica and largely crystalline hafnia", "design": {"dopant": "Ce", "codopant": null, "share": 50, "cations": 12}, "added_cations_1e14_per_cm2": {"Ce": 10.88}, "method": "Learned potentials made this structure. NEP89 quenched the two films, and PET-MAD relaxed them, and then, with every mass set to 25 u, melted the middle of the stack at 5000 K, held it at 3200 K for 4.5 ps, cooled it to 1400 K in 9 ps and then to 100 K, and relaxed it. r²SCAN at 500 eV (PAW, Γ point, dipole correction) then relaxed it for up to 12 steps, towards 0.12 eV/Å. Atoms tagged 0 stayed where the potentials put them, and those tagged 2 moved as one body. The undoped stacks' and crystalline oxides' values were calculated beforehand in the DFT code, with the same PAW files. A threshold shift is the vacuum step of a blank, which is the same stack with a layer of HfO₂, less this stack's. The blank's layer has as many cations as this one. What HSE06 adds to the blank is taken from a blank with eight. No cell was tested for whether bonds still join the silica to the hafnia.", "check_against_measurements": "At this dose the method failed its check. With La, Al and Y, mean shifts from the blank were 0.37 V off, where predicting no shift gives 0.29, though the three came out in the measured order. From the stack with no layer, which wasn't the check's zero, they were 0.20 V off. The measured values were interpolated or scaled from other doses, and the other elements and quantities are unchecked at this one. No measured shift was compared for Ce.", "limits": "There is no silicon channel, gate metal or fixed charge, and the layer was put at the interface by hand. The potentials have no explicit long-range electrostatics. PET-MAD's energies favour large dipoles more than r²SCAN's do, so it probably exaggerates differences between layers. The slab's free faces can set its gap. The melt's height is fixed by an assumed volume for each oxide, which the added thickness mostly repeats.", "note": "This is one small glass. Its step scatters from glass to glass by 0.6 to 1.2 V, depending on the layer, so only the mean of many is a prediction. A state's shares are as the DFT code divides it among the atoms, and another division would give other shares.", "zero_of_the_shifts": "The blank only adds HfO₂ to HfO₂, which should shift nothing, yet its vacuum step lies 0.41 ± 0.05 V from that of the stack with no layer, for an unknown cause. So the zero of these shifts is unsure by about that much, and those from the blank were mostly more negative than the measured ones.", "threshold_shift_of_all_cells_V": {"mean": -0.742, "standard_error": 0.063, "cells": 125, "mean_from_the_stack_with_no_layer": -0.341}, "r2SCAN": {"vacuum_step_hafnia_less_silica_eV": -0.59, "slab_gap_eV": 1.694, "highest_filled_state_shares": {"O": 0.87, "Si": 0.01, "Hf": 0.0, "Ce": 0.12}, "lowest_empty_state_shares": {"O": 0.04, "Si": 0.0, "Hf": 0.0, "Ce": 0.95}, "threshold_shift_V": -0.507, "largest_force_left_eV_per_angstrom": 0.101, "dopants": {"Ce": {"effective_coordination_number": 5.0, "oxygen_bond_angstrom": 2.221, "share_of_its_oxygens_on_Si": 0.4, "share_of_its_oxygens_on_Hf": 0.51}}, "Si_O_Si_bridges": 39, "oxygens_on_one_Si": 18, "O_O_bonds": 0}, "structure_from_the_learned_potentials": {"cell_angstrom": [10.5, 10.5, 32.0], "elements": "O O Si O Si Si Si O O O O Si O O O O O O O Si O Si O Si O Si Si O O Si O Si O O O O O Si O O Si O Si Si O O Si O O O O Si Si O O O Si O Si O O O O O O O O Si O Si Si O O O O O Hf O O Hf Hf Hf O O Hf O O O O O Hf O O Hf Hf Hf Hf O O O O O Hf O Hf O O O Hf O O O O O O O Hf Hf Hf Hf Hf O Hf Hf O O O O O O Hf O O Hf O O O Hf O O Hf O O O O O O Ce O Ce O O Ce O O O O O O Ce O Ce O Ce O Ce O O O Ce O Ce Ce Ce O O O O O Ce", "tags": "101011100100100101101010100100100100001110111010000001001110011101100010112121111111211222211212121111211221211222221111112121111111211112211111111111111111111111111111111111111111", "positions_angstrom": [[3.462, 1.514, 10.358], [4.858, 1.587, 7.937], [5.208, 7.043, 9.83], [4.294, 5.002, 7.015], [10.306, 1.007, 10.841], [3.393, 2.488, 11.708], [4.581, 7.792, 18.556], [9.667, 4.363, 6.419], [8.791, 8.791, 8.563], [9.418, 8.832, 13.051], [9.619, 6.216, 8.083], [8.195, 3.984, 7.04], [4.823, 6.429, 11.27], [8.882, 0.385, 5.468], [7.023, 5.058, 6.684], [1.371, 8.414, 12.253], [2.601, 3.229, 6.203], [4.011, 9.389, 11.246], [7.353, 2.834, 10.846], [2.325, 1.642, 6.304], [1.748, 1.489, 17.283], [7.65, 1.052, 6.314], [9.156, 4.816, 10.819], [9.894, 7.629, 8.819], [1.265, 9.394, 16.86], [5.708, 5.776, 7.272], [1.197, 8.036, 6.543], [1.084, 0.202, 10.327], [0.794, 8.129, 8.141], [0.125, 5.529, 6.989], [6.05, 8.426, 10.044], [8.999, 10.402, 8.568], [2.305, 1.253, 7.907], [7.733, 6.768, 11.817], [0.942, 1.291, 5.562], [7.701, 0.554, 7.866], [5.988, 5.991, 8.859], [3.509, 1.893, 8.814], [6.279, 9.085, 12.656], [4.274, 7.171, 13.986], [10.334, 7.945, 12.089], [0.524, 9.231, 5.691], [5.631, 9.506, 11.222], [1.886, 0.251, 16.212], [4.975, 2.554, 12.14], [8.339, 3.732, 8.637], [0.968, 1.539, 13.519], [3.242, 3.494, 8.824], [4.696, 9.592, 7.38], [5.389, 7.23, 6.61], [7.774, 2.646, 6.261], [4.857, 0.524, 6.679], [4.173, 8.086, 7.288], [2.811, 3.951, 11.446], [3.883, 7.493, 8.781], [3.593, 0.827, 5.695], [8.696, 3.424, 10.171], [3.373, 10.182, 15.869], [8.808, 5.612, 12.158], [1.544, 5.079, 7.649], [6.196, 0.616, 5.78], [7.205, 1.492, 13.08], [2.409, 1.716, 12.772], [10.142, 7.789, 10.431], [0.556, 6.672, 5.922], [9.031, 0.263, 10.142], [7.465, 7.724, 14.786], [10.387, 0.167, 6.048], [2.803, 8.039, 6.427], [2.924, 4.26, 7.418], [6.396, 1.862, 11.738], [10.269, 0.291, 7.658], [5.07, 2.764, 23.168], [9.932, 2.749, 20.612], [6.113, 4.522, 24.708], [2.988, 0.971, 21.844], [1.838, 6.268, 25.685], [2.971, 4.458, 22.028], [8.545, 1.061, 23.708], [1.754, 6.288, 21.985], [7.45, 6.472, 19.437], [6.567, 9.898, 20.163], [7.657, 2.777, 22.058], [8.46, 8.112, 23.739], [9.523, 1.019, 25.463], [5.092, 6.268, 23.201], [6.985, 8.017, 20.672], [6.111, 1.021, 24.716], [8.309, 2.769, 25.81], [3.168, 8.02, 25.646], [7.001, 6.274, 24.09], [3.014, 7.632, 18.205], [6.852, 10.291, 15.909], [1.838, 9.765, 25.689], [4.072, 8.023, 23.754], [7.002, 2.77, 24.09], [1.556, 2.845, 21.894], [8.307, 6.264, 25.805], [9.321, 7.271, 19.894], [3.183, 5.446, 16.72], [9.89, 9.786, 20.944], [2.536, 9.803, 23.808], [9.525, 4.52, 25.45], [10.213, 6.374, 12.64], [8.059, 0.964, 17.305], [3.164, 1.018, 25.636], [0.086, 2.762, 24.747], [4.788, 9.204, 19.345], [7.001, 9.772, 24.093], [8.5, 4.395, 23.743], [2.65, 6.26, 23.875], [8.307, 9.766, 25.816], [0.086, 6.267, 24.749], [0.085, 9.765, 24.758], [6.111, 8.021, 24.717], [0.798, 4.515, 26.523], [4.08, 4.51, 23.761], [4.051, 1.011, 23.734], [0.238, 2.435, 18.56], [8.918, 4.4, 21.72], [1.804, 5.934, 18.198], [9.178, 8.946, 16.428], [9.523, 8.02, 25.459], [8.867, 8.13, 21.704], [3.166, 4.521, 25.635], [4.472, 3.055, 19.086], [0.374, 4.621, 22.19], [9.14, 2.841, 17.402], [6.565, 2.211, 17.761], [8.012, 6.188, 22.14], [7.128, 8.402, 16.672], [5.049, 9.764, 23.219], [0.798, 1.02, 26.532], [9.059, 1.063, 21.668], [2.164, 6.718, 10.492], [1.874, 2.451, 19.948], [7.765, 4.577, 19.974], [1.837, 2.767, 25.683], [0.797, 8.014, 26.53], [7.592, 9.957, 22.064], [1.464, 9.691, 21.92], [7.808, 1.094, 19.958], [1.489, 7.265, 14.803], [2.56, 2.704, 23.806], [1.15, 0.535, 14.775], [6.116, 0.51, 10.859], [5.165, 8.007, 17.005], [3.329, 0.887, 19.579], [7.507, 9.591, 18.38], [6.166, 6.786, 13.245], [0.501, 1.082, 22.366], [8.14, 4.763, 13.339], [8.658, 3.547, 15.17], [0.402, 2.918, 14.149], [1.822, 9.875, 19.945], [10.05, 2.527, 10.326], [6.688, 4.356, 15.689], [5.387, 6.492, 19.093], [7.797, 6.718, 17.544], [5.122, 3.94, 16.964], [2.942, 8.037, 21.996], [6.325, 2.763, 19.978], [2.786, 4.762, 13.984], [1.902, 3.885, 15.599], [1.077, 4.098, 17.786], [10.361, 8.978, 18.537], [1.75, 6.006, 20.09], [3.81, 2.895, 15.91], [9.887, 0.561, 18.299], [9.972, 7.195, 15.402], [8.726, 1.333, 15.379], [2.211, 8.876, 10.309], [3.178, 8.03, 15.752], [2.607, 5.926, 12.296], [0.321, 7.023, 17.516], [10.134, 5.082, 15.533], [10.316, 0.985, 12.478], [5.29, 0.938, 20.565], [0.384, 7.835, 22.241], [7.936, 10.214, 14.021]]}, "structure_after_r2SCAN": {"cell_angstrom": [10.5, 10.5, 32.0], "elements": "O O Si O Si Si Si O O O O Si O O O O O O O Si O Si O Si O Si Si O O Si O Si O O O O O Si O O Si O Si Si O O Si O O O O Si Si O O O Si O Si O O O O O O O O Si O Si Si O O O O O Hf O O Hf Hf Hf O O Hf O O O O O Hf O O Hf Hf Hf Hf O O O O O Hf O Hf O O O Hf O O O O O O O Hf Hf Hf Hf Hf O Hf Hf O O O O O O Hf O O Hf O O O Hf O O Hf O O O O O O Ce O Ce O O Ce O O O O O O Ce O Ce O Ce O Ce O O O Ce O Ce Ce Ce O O O O O Ce", "tags": "101011100100100101101010100100100100001110111010000001001110011101100010112121111111211222211212121111211221211222221111112121111111211112211111111111111111111111111111111111111111", "positions_angstrom": [[3.559, 1.491, 10.352], [4.858, 1.587, 7.937], [5.198, 7.023, 9.828], [4.294, 5.002, 7.015], [10.401, 0.904, 10.722], [3.512, 2.378, 11.748], [4.595, 7.294, 18.422], [9.667, 4.363, 6.419], [8.791, 8.791, 8.563], [9.255, 8.764, 12.88], [9.619, 6.216, 8.083], [8.195, 3.984, 7.04], [4.778, 6.414, 11.253], [8.882, 0.385, 5.468], [7.023, 5.058, 6.684], [1.303, 8.41, 12.302], [2.601, 3.229, 6.203], [4.01, 9.401, 11.294], [7.447, 2.715, 10.858], [2.325, 1.642, 6.304], [1.604, 1.229, 17.16], [7.65, 1.052, 6.314], [9.279, 4.632, 10.912], [9.894, 7.629, 8.819], [1.26, 9.109, 16.822], [5.708, 5.776, 7.272], [1.197, 8.036, 6.543], [1.144, 0.094, 10.147], [0.794, 8.129, 8.141], [0.125, 5.529, 6.989], [6.039, 8.399, 10.067], [8.999, 10.402, 8.568], [2.305, 1.253, 7.907], [7.688, 6.556, 11.692], [0.942, 1.291, 5.562], [7.701, 0.554, 7.866], [5.988, 5.991, 8.859], [3.509, 1.893, 8.814], [6.177, 8.847, 12.725], [4.209, 6.806, 13.991], [10.301, 7.889, 12.067], [0.524, 9.231, 5.691], [5.616, 9.408, 11.295], [1.868, -0.035, 16.164], [5.086, 2.409, 12.222], [8.339, 3.732, 8.637], [1.037, 1.271, 13.434], [3.242, 3.494, 8.824], [4.696, 9.592, 7.38], [5.389, 7.23, 6.61], [7.774, 2.646, 6.261], [4.857, 0.524, 6.679], [4.173, 8.086, 7.288], [3.0, 3.873, 11.554], [3.883, 7.493, 8.781], [3.593, 0.827, 5.695], [8.769, 3.32, 10.137], [3.395, 9.921, 15.964], [8.808, 5.499, 12.165], [1.544, 5.079, 7.649], [6.196, 0.616, 5.78], [7.382, 1.556, 13.221], [2.485, 1.584, 12.754], [10.149, 7.718, 10.421], [0.556, 6.672, 5.922], [9.048, 0.212, 10.144], [7.471, 7.426, 14.719], [10.387, 0.167, 6.048], [2.803, 8.039, 6.427], [2.924, 4.26, 7.418], [6.545, 1.785, 11.852], [10.269, 0.291, 7.658], [4.974, 2.216, 23.163], [9.845, 2.244, 20.629], [6.009, 3.976, 24.701], [2.923, 0.399, 21.814], [1.734, 5.722, 25.678], [2.874, 3.909, 22.021], [8.438, 0.513, 23.695], [1.682, 5.764, 21.997], [7.472, 5.945, 19.314], [6.532, 9.367, 20.123], [7.563, 2.248, 22.04], [8.358, 7.573, 23.725], [9.419, 0.473, 25.455], [4.999, 5.72, 23.189], [6.983, 7.478, 20.553], [6.008, 0.475, 24.708], [8.205, 2.223, 25.802], [3.064, 7.474, 25.639], [6.897, 5.728, 24.082], [3.026, 7.153, 18.068], [6.844, 9.891, 15.917], [1.734, 9.219, 25.681], [3.981, 7.48, 23.764], [6.898, 2.224, 24.083], [1.462, 2.336, 21.887], [8.203, 5.717, 25.798], [9.305, 6.72, 19.856], [3.222, 4.716, 16.889], [9.817, 9.249, 20.95], [2.44, 9.275, 23.806], [9.421, 3.974, 25.442], [10.178, 6.328, 12.646], [8.076, 0.509, 17.317], [3.06, 0.471, 25.628], [-0.017, 2.215, 24.739], [4.788, 8.69, 19.245], [6.898, 9.225, 24.086], [8.396, 3.854, 23.735], [2.571, 5.712, 23.875], [8.203, 9.219, 25.808], [-0.018, 5.721, 24.742], [-0.018, 9.219, 24.751], [6.007, 7.475, 24.709], [0.694, 3.968, 26.515], [3.986, 3.962, 23.767], [3.955, 0.463, 23.743], [0.133, 2.018, 18.598], [8.818, 3.882, 21.72], [1.833, 5.446, 18.215], [9.203, 8.459, 16.45], [9.42, 7.474, 25.451], [8.789, 7.584, 21.69], [3.062, 3.975, 25.627], [4.389, 2.42, 19.041], [0.282, 4.12, 22.153], [9.067, 2.363, 17.391], [6.516, 1.668, 17.793], [7.912, 5.66, 22.142], [7.127, 7.98, 16.635], [4.958, 9.22, 23.218], [0.694, 0.474, 26.524], [8.988, 0.524, 21.671], [2.134, 6.636, 10.597], [1.796, 1.901, 19.947], [7.688, 4.059, 19.945], [1.733, 2.22, 25.676], [0.693, 7.468, 26.523], [7.503, 9.404, 22.039], [1.377, 9.142, 21.918], [7.753, 0.577, 19.947], [1.431, 7.043, 14.735], [2.462, 2.148, 23.793], [1.276, 0.234, 14.658], [6.301, 0.362, 11.098], [5.164, 7.552, 16.876], [3.287, 0.341, 19.614], [7.514, 9.108, 18.353], [6.141, 6.572, 13.166], [0.422, 0.554, 22.359], [8.18, 4.746, 13.433], [8.607, 3.061, 15.005], [0.332, 2.559, 14.118], [1.742, 9.297, 19.928], [10.135, 2.422, 10.187], [6.723, 3.694, 15.643], [5.402, 6.001, 18.959], [7.826, 6.253, 17.414], [5.056, 3.268, 16.908], [2.854, 7.519, 22.011], [6.264, 2.227, 19.997], [2.442, 4.534, 14.11], [1.807, 3.382, 15.682], [0.908, 3.714, 17.866], [10.382, 8.508, 18.525], [1.796, 5.59, 20.091], [3.753, 2.374, 15.725], [9.881, 0.101, 18.344], [9.893, 6.662, 15.413], [8.808, 0.826, 15.387], [2.226, 8.73, 10.356], [3.087, 7.783, 15.719], [2.543, 5.775, 12.453], [0.432, 6.606, 17.44], [10.116, 4.613, 15.571], [10.435, 0.792, 12.34], [5.24, 0.391, 20.575], [0.295, 7.29, 22.234], [7.832, 9.966, 13.993]]}, "run_times": ["melt and quench of 2 cells with the learned potential PET-MAD, 64 runs (180 atoms): 2,544 to 5,465 s each on 4 vCPUs (AMD EPYC, Intel Xeon).", "r²SCAN relaxation, 127 runs (180 atoms): 558 to 12,392 s each on 16 vCPUs (AMD EPYC, Intel Xeon).", "HSE06 single point, 4 runs (180 atoms): 775 to 987 s each on 16 vCPUs (AMD EPYC, Intel Xeon)."]}